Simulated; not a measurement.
{"conductor": "PdSi (MnP type)", "space_group": "Pnma (62)", "shape": "a free-standing wire along [010]", "atoms_in_the_bare_cut's_repeat": "Pd17Si17", "nominal_diameter_nm_at_r²SCAN's_lattice": 1.36, "series": ["The wires of PdSi (MnP type) along [010]", "Conductors' bare wires of about 1.25 nm in diameter"], "about": "The ballistic conductance counts the channels that are open along the current, with the atoms at rest. It's the most that this perfect periodic structure could pass, with ideal contacts, and isn't a resistivity: a real line conducts far less once it's longer than a mean free path, and roughness can scatter its surface's states most.", "method": "Plane-wave PAW DFT in VASP, in r²SCAN, PBEsol, RPBE and PBEsol+SOC, at 450 eV, with the datasets Si and Pd, about 11 Å of vacuum and no dipole correction. The structure is r²SCAN's, and in PBEsol and RPBE it's scaled evenly to that method's own bulk volume, without being relaxed again. PBEsol+SOC adds spin–orbit coupling to PBEsol's converged potential, without further self-consistency. The self-consistent run, which gives the work function, has a Gaussian smearing of 0.06 eV, and k-points that span 60 Å or more. In its fixed potential we took the bands and their slopes at 57 k-points in r²SCAN, on a mesh that is 3 times as fine near the Fermi level. Our own script then continued each level linearly across its cell of that mesh, found the chemical potential at 300 K, and averaged the number of open channels over the electrons' energies. The bulk's values are calculated likewise, along the same direction. The nominal diameter and cross-section are those of a cylinder that holds the conductor's atoms at the bulk's mean volume for an atom. The excess energy is at 0 K, over as much of the bulk crystal as its atoms make. 1 fΩ m² is 10⁻¹⁵ Ω m², and one quantum is 77.5 µS.", "structure_found_by": "Of the round cuts of about this diameter through the crystal, we took the one that breaks the fewest bonds for its girth and keeps near the formula, by a count of bonds and not by DFT. It keeps r²SCAN's bulk lattice along its axis, in the shortest repeat. PBEsol relaxed all its atoms, both as cut and from a shaken start with no symmetry. The shaken one ended no lower, to within 10 meV, so r²SCAN then relaxed the other. Longer repeats and other packings weren't searched, so it needn't be the lowest form, and a real wire might reconstruct or break up. r²SCAN's relaxation has 0.1 eV of smearing, and k-points that span 80 Å or more. With those it also tried a start with parallel moments and one with mixed signs. No moment of 0.1 μB stayed that lowers the cell by 3 meV, so the final runs start with no spin.", "tests": "Our sums gave free electrons' exact conductance within 1% in one, two and three dimensions, but they can miscount at a node or a small gap, usually upwards, unless the mesh there is very fine. Several metals' bulk conductances are within about 1% of those that a second code, our DFT code, gave by another method, and CoSi's and CuAl2's within 3%. A finer mesh moved most tested bulks' by at most about 1%. In six wires, of Cu, Ru, Mo, NiAl, CoSi and NbAs, a cutoff of 600 eV, 5 Å more vacuum or denser k-points in the self-consistent run moved r²SCAN's conductance by at most 1.3%, its excess energy by 0.2% and its work function by 0.09 eV (2%). Two other settings matter more. ", "lab_check": "The conductance hasn't been checked against measurements. The work functions missed our check, on 24 clean faces of ten elements, in films of 1.5 nm or more, against Derry, Kern and Worth's recommended values (as arXiv:1902.07811 quotes them). On average r²SCAN's were 0.28 eV (5.9%) off, PBEsol's 0.20 eV (4.2%) and RPBE's 0.41 eV (8.7%), mostly too low, where our mark was 5%. Their changes between faces were 38 to 43% off, against a mark of 35%, though about 89% had the right sign.", "results": {"r²SCAN": {"ballistic_conductance_along": {"[010]": {"in_quanta_of_2e2_over_h": 7.6, "per_area_of_the_cross_section_per_fOhm_m2": 0.404, "the_bulk's_per_fOhm_m2": 0.491, "over_the_bulk's": 0.822, "quanta_with_the_chemical_potential_shifted_by_eV": {"-0.2": 7.5, "-0.1": 7.76, "+0.1": 6.79, "+0.2": 7.13}, "conductivity_over_the_bulk's_if_all_states_had_one_lifetime": 0.47}}, "density_of_states_at_the_chemical_potential_per_eV_and_atom_of_the_conductor": 0.418, "the_bulk's_density_of_states": 0.25, "work_function_eV": 4.83, "excess_energy_eV_per_atom": 0.452, "excess_energy_per_nominal_surface_J_m2": 1.67}, "PBEsol": {"lengths_scaled_by": 0.9943, "ballistic_conductance_along": {"[010]": {"in_quanta_of_2e2_over_h": 8.0, "per_area_of_the_cross_section_per_fOhm_m2": 0.43, "the_bulk's_per_fOhm_m2": 0.499, "over_the_bulk's": 0.862, "quanta_with_the_chemical_potential_shifted_by_eV": {"-0.2": 7.98, "-0.1": 7.77, "+0.1": 6.78, "+0.2": 7.29}, "conductivity_over_the_bulk's_if_all_states_had_one_lifetime": 0.486}}, "density_of_states_at_the_chemical_potential_per_eV_and_atom_of_the_conductor": 0.447, "the_bulk's_density_of_states": 0.26, "work_function_eV": 4.83, "excess_energy_eV_per_atom": 0.484, "excess_energy_per_nominal_surface_J_m2": 1.81}, "RPBE": {"lengths_scaled_by": 1.0116, "ballistic_conductance_along": {"[010]": {"in_quanta_of_2e2_over_h": 8.06, "per_area_of_the_cross_section_per_fOhm_m2": 0.419, "the_bulk's_per_fOhm_m2": 0.486, "over_the_bulk's": 0.862, "quanta_with_the_chemical_potential_shifted_by_eV": {"-0.2": 7.73, "-0.1": 8.0, "+0.1": 7.11, "+0.2": 7.6}, "conductivity_over_the_bulk's_if_all_states_had_one_lifetime": 0.471}}, "density_of_states_at_the_chemical_potential_per_eV_and_atom_of_the_conductor": 0.455, "the_bulk's_density_of_states": 0.273, "work_function_eV": 4.64, "excess_energy_eV_per_atom": 0.362, "excess_energy_per_nominal_surface_J_m2": 1.3}, "PBEsol+SOC": {"lengths_scaled_by": 0.9943, "ballistic_conductance_along": {"[010]": {"in_quanta_of_2e2_over_h": 7.97, "per_area_of_the_cross_section_per_fOhm_m2": 0.428, "the_bulk's_per_fOhm_m2": 0.492, "over_the_bulk's": 0.87, "quanta_with_the_chemical_potential_shifted_by_eV": {"-0.2": 7.97, "-0.1": 7.89, "+0.1": 6.73, "+0.2": 7.22}, "conductivity_over_the_bulk's_if_all_states_had_one_lifetime": 0.479}}, "density_of_states_at_the_chemical_potential_per_eV_and_atom_of_the_conductor": 0.448, "the_bulk's_density_of_states": 0.261}}, "agreement_on_the_conductance_per_area": {"[010]": {"range_across_methods_as_percent_of_their_mean": 6, "it_is": "below the bulk's in every method"}}, "inside_the_wire": {"about": "In r²SCAN. The shares of the conductance along [010] weigh each state by its projections on the atoms' spheres, which favour d orbitals.", "a_bond_joins_atoms_of_the_ideal_cut_within_A": 2.93, "percent_of_the_bulk's_bonds_lost": 20, "mean_change_in_a_bond's_length_percent": -1.1, "widest_distance_across_between_nuclei_A": 12.8, "percent_of_atoms_that_lost_a_bond": 53, "percent_of_the_conductance_on_those": 65}, "structure_in_r²SCAN": {"repeat_A": [[3.4497, 0.0, 0.0]], "currents'_directions": {"[010]": [1.0, 0.0, 0.0]}, "atoms_A": [["Pd", 0.862, 5.626, 11.093], ["Si", 2.587, 7.405, 10.315], ["Pd", 2.587, 5.542, 8.713], ["Si", 2.587, 4.629, 12.572], ["Si", 0.862, 3.767, 9.513], ["Pd", 0.862, 8.37, 11.687], ["Si", 0.862, 6.608, 13.429], ["Si", 0.862, 6.574, 7.297], ["Pd", 2.587, 8.255, 8.024], ["Si", 0.862, 9.527, 9.429], ["Pd", 0.862, 2.932, 11.823], ["Pd", 2.587, 2.803, 8.151], ["Si", 2.587, 1.634, 10.477], ["Pd", 2.587, 8.303, 13.946], ["Si", 2.587, 4.464, 6.333], ["Pd", 2.587, 5.565, 14.937], ["Si", 2.587, 10.253, 12.524], ["Pd", 2.587, 2.795, 14.116], ["Pd", 0.862, 11.2, 11.241], ["Pd", 0.862, 8.459, 5.766], ["Pd", 2.587, 11.011, 8.806], ["Pd", 0.862, 5.666, 5.062], ["Si", 0.862, 3.854, 15.451], ["Si", 2.587, 10.219, 6.542], ["Pd", 0.862, 2.825, 5.966], ["Si", 0.862, 1.049, 13.413], ["Si", 0.862, 0.933, 7.457], ["Si", 0.862, 9.213, 15.806], ["Pd", 0.862, 0.166, 11.2], ["Si", 2.587, 7.59, 16.324], ["Pd", 2.587, 0.024, 8.765], ["Si", 2.587, 7.351, 4.487], ["Pd", 2.587, 10.898, 14.972], ["Si", 0.862, 11.889, 13.591]]}, "run_times": ["r²SCAN relaxation of a bulk crystal, in VASP, 2 runs (8 atoms): 133 to 293 s each on 16 vCPUs (AMD EPYC).", "r²SCAN bands of a bulk crystal, in VASP (8 atoms): 978 s on 32 vCPUs (AMD EPYC).", "PBEsol relaxation of a bulk crystal, in VASP, 2 runs (8 atoms): 43 to 218 s each on 16 vCPUs (Intel Xeon).", "PBEsol bands of a bulk crystal, in VASP (8 atoms): 445 s on 32 vCPUs (AMD EPYC).", "RPBE relaxation of a bulk crystal, in VASP, 2 runs (8 atoms): 90 to 262 s each on 16 vCPUs (AMD EPYC, Intel Xeon).", "RPBE bands of a bulk crystal, in VASP (8 atoms): 380 s on 32 vCPUs (AMD EPYC).", "PBEsol bands with spin–orbit coupling of a bulk crystal, in VASP (8 atoms): 1,431 s on 32 vCPUs (AMD EPYC).", "PBEsol relaxation of a wire, in VASP, 2 runs (34 atoms): 854 to 1,243 s each on 32 vCPUs (AMD EPYC, Intel Xeon).", "r²SCAN relaxation of a wire, in VASP (34 atoms): 1,867 s on 32 vCPUs (AMD EPYC).", "r²SCAN single point of a wire, in VASP, 2 runs (34 atoms): 1,386 to 1,804 s each on 32 vCPUs (AMD EPYC).", "r²SCAN bands of a wire, in VASP (34 atoms): 2,552 s on 32 vCPUs (AMD EPYC).", "r²SCAN single point of a bulk crystal, in VASP (8 atoms): 482 s on 16 vCPUs (AMD EPYC).", "PBEsol bands of a wire, in VASP (34 atoms): 1,551 s on 32 vCPUs (AMD EPYC).", "PBEsol single point of a bulk crystal, in VASP (8 atoms): 141 s on 16 vCPUs (AMD EPYC).", "RPBE bands of a wire, in VASP (34 atoms): 1,403 s on 32 vCPUs (Intel Xeon).", "RPBE single point of a bulk crystal, in VASP (8 atoms): 118 s on 16 vCPUs (AMD EPYC).", "PBEsol bands with spin–orbit coupling of a wire, in VASP (34 atoms): 4,134 s on 32 vCPUs (AMD EPYC)."]}